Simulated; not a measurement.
{"step": "SiH4* → SiH3* + H*", "covered_by": "tmm*, 2 in the cell, or 2.1 a nm²", "abbreviations": {"tmm": "trimethylenemethane, C4H6"}, "face": "CsCl-type RuSi(110)", "about": "Part of a network of reactions for the thermal atomic layer deposition of RuSi on itself. The slab was cut from the crystal at rev-vdW-DF2's lattice (a = 2.931 Å), and is 6.3 Å thick, with its lowest 50% of atoms held and Ru and Si outermost. In rev-vdW-DF2 it had the lowest surface energy of 8 endings of 5 low-index faces that aren't polar, each in its smallest cell, at chemical potentials midway between those of the film's equilibria with its two neighbouring solids. In rev-vdW-DF2's tests of this slab with Cl, CO and an adatom, a finer k-mesh than the energies' moved an energy of adsorption by up to 0.03 eV (1.5%), a wider cell (where the site was the same) by 0.02 eV (1.1%), and more held layers by 0.04 eV (2.2%), where the percentages are of those energies' mean size. The film is taken to be this form of the crystal, though it may grow in another, or be amorphous.", "method": "Plane-wave PAW DFT in our DFT code. rev-vdW-DF2 made the structures and vibrations, from starts that learned potentials proposed, and r²SCAN+rVV10, optB88-vdW and RPBE are single points on those structures. optB88-vdW is close kin to rev-vdW-DF2, so their agreement shows little. RPBE has no dispersion, so it binds large fragments too weakly, to the slab and to each other. A star marks what is adsorbed. Energies are electronic, with no zero-point energy unless they say so. PET-MAD ran with D3 dispersion. The slab is Ru32Si32, with its lowest 32 atoms held, in a cell of 0.97 nm² by 22.5 Å, with a dipole correction. Its k-mesh is 2×2 shifted for structures and 3×3 for energies, which are extrapolated from a Gaussian smearing of 0.2 eV. Each energy had a search for lower electronic states. rev-vdW-DF2's also tested for a magnet, and the other methods have spin only where it found one. In a bond or a structure the slab's atoms are marked (s) and the layer's (l), and z is from the slab's highest atom under the layer alone. Atoms count as bonded within 1.22 times the sum of their covalent radii plus 0.1 Å, and hollows of different stacking aren't told apart. Wavenumbers are with the slab held still, so by the reduced mass the stretch of a bond to one of its atoms is too low, by up to about half where that atom is much the lighter. The layer is held still too, so the stretch of a heavy atom's bond to one of its light atoms can be several times too low. The layer's copies are spectators, and whatever the equation names is added to them. Every structure has that same count, which stay whole on the slab but are arranged anew, and its energy is taken against the layer alone, as its own search arranged it, which needn't be the lowest way. What is added can squeeze the spectators into the rest of a small cell, which can cost more than on a wide face at this coverage. Only a metal atom that is added, bare or in a complex, may bond to spectators, and not if one of its ligands is their like. Any other bond to one counts as another species, and so as another step. Whether such a layer would form, or last at a process's temperature, isn't tested here. Each reactant and product is at its lowest found, in a cell of its own with the whole layer. But SiH4* was sought by landing the free molecule, so a lower form may lie behind a barrier. A path may pass through such a form, and the values still count from the given one.", "the_layer_alone_in_rev-vdW-DF2": {"copies_by_their_bonds": {"C to 1 Ru (×2); C to 1 Si": 2}}, "search": "The learned potential PET-MAD began 18 scans and 40 guesses with the bonds half made, tried tops in 64 further arrangements of the spectators, and refined the lowest. DFT tried 3 of its lowest paths, and a lower one may exist. Moves between sites, of the spectators too, are taken to be faster than the step.", "known_errors": ["Against 15 barriers of small molecules on Ru, Rh, Ir and NiAl, derived from measurements (three are those of functionals that match molecular beams, one of them RPBE), the mean absolute error was 0.41 eV (46% of the mean size) in rev-vdW-DF2, 0.50 (55%) in r²SCAN+rVV10, 0.35 (39%) in optB88-vdW and 0.16 (18%) in RPBE. On average rev-vdW-DF2 put the 7 from the gas 0.56 eV (77%) too low, the 5 splittings on the surface 0.29 eV (31%) too low and the 3 recombinations 0.28 eV (22%) too high. In rev-vdW-DF2, 29 differences between them of over 0.2 eV (0.87 on average) were 58% off, and 86% had the right sign. So rev-vdW-DF2 missed our pass mark (0.2 eV and 25%, with differences under 50% off and 85% right in sign). RPBE met it. Trends between faces are barely tested. No measured case had a halogen, a precursor or a large ligand, or was on Mo or a silicide.", "That check is of clean faces. Among spectators only two values were checked, water's binding among O on Ru and CO's barrier to burning among O on Rh (with 0.44 of a layer, against the measured 0.5), and the mean absolute error was 0.18 eV (20% of the mean size) in rev-vdW-DF2, 0.33 (37%) in r²SCAN+rVV10, 0.18 (21%) in optB88-vdW and 0.27 (30%) in RPBE. These are too few for a pass.", "A lower arrangement may exist. A fragment that is no step's reactant has seldom had such a start.", "Of 161 random states and tops on covered faces, a search twice as long from another seed found one lower by over 0.1 eV for 29 (18%), by 1.12 eV at most, and only a higher one for 25. It found one for 1 of the 2 that had none.", "In 14 random cases with no spin in the narrower cells, VASP's r²SCAN+rVV10 gave the saddles' heights over their two ends within 0.008 eV of this program's on average (1.0% of their mean size), and 0.04 eV at worst."], "outcome": "The top is a saddle that was converged on DFT's forces, with a negative curvature along its mode. DFT relaxations from its two sides gave the structures before and after it. Those could stop at 0.05 eV/Å, so either may be a shelf and no true minimum.", "top_above_the_reactants_eV": {"covered": {"rev-vdW-DF2": 0.31, "r²SCAN+rVV10": 0.39, "optB88-vdW": 0.28, "RPBE": 0.35, "range": "0.11 eV, 33% of their mean size (0.11 eV without RPBE)"}}, "top_above_the_free_molecule_eV": {"covered": {"rev-vdW-DF2": -1.3, "r²SCAN+rVV10": -1.39, "optB88-vdW": -1.18, "RPBE": -0.56, "range": "0.83 eV, 75% of their mean size (0.21 eV without RPBE)", "signs": "agree"}, "clean": {"rev-vdW-DF2": -1.21, "r²SCAN+rVV10": -1.34, "optB88-vdW": -1.01, "RPBE": -0.53}}, "top_above_the_products_eV": {"covered": {"rev-vdW-DF2": 0.47, "r²SCAN+rVV10": 0.59, "optB88-vdW": 0.44, "RPBE": 0.47, "range": "0.15 eV, 30% of their mean size (0.15 eV without RPBE)"}, "clean": {"rev-vdW-DF2": 0.35, "r²SCAN+rVV10": 0.4, "optB88-vdW": 0.38, "RPBE": 0.38}}, "reaction_energy_eV": {"covered": {"rev-vdW-DF2": -0.16, "r²SCAN+rVV10": -0.2, "optB88-vdW": -0.16, "RPBE": -0.12, "range": "0.08 eV, 50% of their mean size (0.04 eV without RPBE)", "signs": "agree"}}, "rise_of_the_top_from_the_clean_face_eV": {"rev-vdW-DF2": -0.09, "r²SCAN+rVV10": -0.05, "optB88-vdW": -0.17, "RPBE": -0.03, "range": "0.14 eV, of values near zero (0.12 eV without RPBE)", "signs": "too near zero to tell"}, "entrance": "PET-MAD pressed the molecule through the layer onto the slab and lifted it off in several ways, and DFT relaxed only the highest point of the lowest one or two, with the height of its centre held and springs that keep its bonds from stretching far, which can raise it. A point whose layer then moved by over 0.8 Å is passed over, so the easiest way in may be lower. It lay 4.3 Å from the slab, and at -0.19 eV against the free molecule in rev-vdW-DF2. So no clear barrier over the gas was seen, but the potential may hide one further in. The layer moved by up to 0.5 Å in that relaxation, so a point further in may lie higher.", "rates": {"about": "By transition-state theory, at kT/h over the highest in free energy of the top and the two sides, with no tunnelling, diffusion or count of equivalent paths. Where two fragments meet, a constant is per site, and is to be multiplied by both coverages. The adsorbate's atoms vibrate harmonically on a rigid slab, with imaginary modes and those under 50 cm⁻¹ raised to that, which understates the entropy of what is loosely bound. They leave out the layer's own vibrations and the entropy of its arrangements.", "°C": [200, 300, 400], "forward": {"rev-vdW-DF2_zero_point_change_to_the_top_eV": -0.07, "rev-vdW-DF2_prefactor_over_the_top_at_300_°C_per_s": "1.1e+13", "log10_rate_constant_per_s": {"rev-vdW-DF2": [10.4, 10.9, 11.3], "r²SCAN+rVV10": [9.5, 10.2, 10.7], "optB88-vdW": [10.7, 11.2, 11.5], "RPBE": [10.0, 10.6, 11.0], "range": [1.2, 1.0, 0.8], "range_without_RPBE": [1.2, 1.0, 0.8]}}, "backward": {"rev-vdW-DF2_zero_point_change_to_the_top_eV": -0.05, "rev-vdW-DF2_prefactor_over_the_top_at_300_°C_per_s": "7.4e+12", "log10_rate_constant_per_s": {"rev-vdW-DF2": [8.3, 9.1, 9.7], "r²SCAN+rVV10": [7.1, 8.1, 8.9], "optB88-vdW": [8.6, 9.4, 9.9], "RPBE": [8.3, 9.2, 9.7], "range": [1.5, 1.3, 1.0], "range_without_RPBE": [1.5, 1.3, 1.0]}}, "from_the_gas": {"about": "Of an ideal gas that is trapped at every collision, and then either leaves or takes this step, on 15 sites a nm². It assumes a free way to where the path begins, which may be a ready hole in the layer, so the real chance may be orders of magnitude lower.", "collisions_per_site_and_s_at_10_Pa": [14000.0, 13000.0, 12000.0], "log10_chance_per_collision_if_the_way_in_is_free": {"rev-vdW-DF2": [0.0, 0.0, 0.0], "r²SCAN+rVV10": [0.0, 0.0, 0.0], "optB88-vdW": [0.0, 0.0, 0.0], "RPBE": [0.0, 0.0, 0.0], "range": [0.0, 0.0, 0.0], "range_without_RPBE": [0.0, 0.0, 0.0]}}}, "in_rev-vdW-DF2": {"apart": {"SiH4*": "Si to 2 Ru; H to 1 Ru (×2)", "H*": "H to 1 Ru", "SiH3*": "Si to 2 Ru; H to 1 Ru"}, "along_the_path": {"before": {"eV_against_the_top_on_the_structures_mesh": -0.29, "parting_Si1–H5_Å": 1.88, "bonded": "Si to 2 Ru; H to 1 Ru (×2)"}, "top": {"eV_against_the_top_on_the_structures_mesh": 0.0, "parting_Si1–H5_Å": 3.24, "bonded": "Si to 2 Ru; H to 1 Ru (×2)"}, "after": {"eV_against_the_top_on_the_structures_mesh": -0.3, "parting_Si1–H5_Å": 4.13, "bonded": "Si to 2 Ru; H to 1 Ru (×2)"}}, "at_the_top": {"bonds_to_the_slab_Å": {"Si1–Ru(s)": [2.39, 2.51], "H4–Ru(s)": [1.72], "H5–Ru(s)": [1.71]}, "own_bonds_Å": {"Si1–H2": 1.5, "Si1–H3": 1.5, "Si1–H4": 1.76}, "bader_charge_e": -0.09, "bader_charges_e": {"Si1": 1.81, "H2": -0.66, "H3": -0.66, "H4": -0.42, "H5": -0.17}, "work_function_eV": {"the_layer_alone": 4.26, "with_it": 4.22}, "wavenumbers_cm-1": "516i 134 185 304 309 333 512 613 616 973 983 1510 1615 2074 2086", "to_the_nearest_spectators_Å": ["H3–H(l) 2.28", "H2–H(l) 2.28"], "structure_Å": "Si1 0.00 0.00 1.71; H2 -0.95 0.68 2.66; H3 0.96 -0.67 2.66; H4 -1.01 -1.42 1.47; H5 1.82 2.56 0.92; Ru(s) 0.76 1.07 -0.28; Ru(s) -0.92 -1.29 -0.24; Ru(s) 2.41 3.41 -0.44; H(l) 1.75 -2.76 2.22; H(l) -3.19 0.73 2.22"}}, "doubts": ["Some of these results are doubtful; see the notes after them."], "notes_on_the_results": {"doubts": ["On PET-MAD 7 of 56 starts of SiH4* broke up, so it may split where it reaches the slab, as most of those starts put it in a ready hole in the layer. Its state is only the lowest that stayed whole."]}, "run_times": ["a search for a fragment's layers with the learned potential PET-MAD (124 atoms): 1,858 s on 16 vCPUs (AMD EPYC).", "anneals by molecular dynamics, and relaxations with a learned potential, and not DFT (84 atoms): 142 s on one shared H100.", "relaxations with a learned potential, and not DFT (84 atoms): 1 s on one shared H100.", "rev-vdW-DF2 relaxation of a slab in our DFT code, 5 runs (84 atoms): 83 to 119 s each on 16 vCPUs (AMD EPYC, Intel Xeon).", "rev-vdW-DF2 single point on a slab in our DFT code, with a search for lower electronic states, 4 runs (84 to 89 atoms): 29 to 270 s each on 16 vCPUs (AMD EPYC, Intel Xeon).", "a search for a fragment's poses with the learned potential PET-MAD (69 atoms): 266 s on 16 vCPUs (AMD EPYC).", "a search for a step's saddles with the learned potential PET-MAD, 2 runs (69 to 89 atoms): 544 to 972 s each on 16 vCPUs (AMD EPYC, Intel Xeon).", "a search for a fragment's poses among spectators with the learned potential PET-MAD (89 atoms): 384 s on 16 vCPUs (AMD EPYC).", "rev-vdW-DF2 search for a saddle and its ends in our DFT code, with the learned potential PET-MAD choosing the steps (89 atoms): 554 s on 16 vCPUs (AMD EPYC).", "r²SCAN+rVV10 single point on a slab in our DFT code, with a search for lower electronic states, 2 runs (84 to 89 atoms): 74 to 77 s each on 16 vCPUs (AMD EPYC).", "optB88-vdW single point on a slab in our DFT code, with a search for lower electronic states, 2 runs (84 to 89 atoms): 29 to 30 s each on 16 vCPUs (AMD EPYC).", "RPBE single point on a slab in our DFT code, with a search for lower electronic states, 2 runs (84 to 89 atoms): 19 to 23 s each on 16 vCPUs (AMD EPYC).", "rev-vdW-DF2 force constants of an adsorbate by finite differences in our DFT code (89 atoms): 854 s on 16 vCPUs (Intel Xeon)."]}